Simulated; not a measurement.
{"formula": "HfZrCu", "space_group": "Cmcm", "property": "relaxed structure and formation energy", "method": {"name": "r²SCAN", "program": "dft", "known_error": "On alloys and other crystals with few anions or none in our tests, it missed measured formation enthalpies by 0.05 eV per atom and volumes by 1.5% on average. Its competing phases and elements may have used any of our builds. Put on one zero, their energies agreed within 0.13 meV per atom in nine of ten, but about one magnetic run in fifty ended in another state."}, "notes": ["A learned potential took the relaxation's first steps, and DFT finished it. No distortion of lower symmetry was looked for, except any that an order of spins or orbitals brings, so the crystal may be unstable against one.", "The values with spin–orbit coupling rest on a further run, with no atom moved. All the others leave it out.", "The hull is built from a list of measured and predicted phases of these elements, in the same method. Most of those were relaxed by a learned potential and then loosely by DFT, which in a few left the potential's cell as it was.", "In our tests the cohesive energies of 22 transition metals missed by 0.4 eV per atom on average, and a compound carries its elements' errors in proportion.", "The states at the Fermi level are averaged over about 0.1 eV.", "The formation energy is relative to hcp Hf, ω-Zr (lower in r²SCAN than its usual form) and fcc Cu."], "values": {"formation_energy_eV_per_atom": -0.137, "energy_above_hull_meV_per_atom": 6, "cohesive_energy_eV_per_atom": 5.45, "band_gap_eV": 0.0, "states_at_fermi_level_per_eV_per_atom": 0.49, "unenhanced_sommerfeld_coefficient_mJ_per_K2_per_mol_of_atoms": 1.16, "density_g_per_cm3": 9.75, "volume_Å3_per_atom": 18.93, "magnetic_order": "none", "formation_energy_with_spin_orbit_eV_per_atom": -0.139, "band_gap_with_spin_orbit_eV": 0.0, "states_at_fermi_level_with_spin_orbit_per_eV_per_atom": 0.49, "dimensions_of_bonding": 3, "is_polar": false, "nearest_neighbours_Å": {"Zr–Cu": 2.84, "Hf–Cu": 2.85}, "neighbours": {"Hf": "4 Cu at 2.85 Å, 2 Hf at 3.09 Å and 7 Zr (2 at 3.10, 4 at 3.19 and 1 at 3.46 Å)", "Zr": "4 Cu at 2.84 Å, 7 Hf (2 at 3.10, 4 at 3.19 and 1 at 3.46 Å) and 2 Zr at 3.11 Å", "Cu": "4 Zr at 2.84 Å, 4 Hf at 2.85 Å and 4 Cu at 3.19 Å [distorted cuboctahedron]"}, "lowest_mixture_of_other_formulas": [{"formula": "Hf3ZrCu2", "space_group": "P4mm", "share_of_atoms": 0.5, "formation_energy_eV_per_atom": -0.148, "structure_is_from": "OQMD"}, {"formula": "HfZr3Cu2", "space_group": "P4mm", "share_of_atoms": 0.5, "formation_energy_eV_per_atom": -0.135, "structure_is_from": "OQMD"}], "energy_above_that_mixture_meV_per_atom": 5}, "structure": {"cell": {"a": 4.511, "b": 11.164, "c": 4.509}, "sites": [["Hf", "4c", 0, 0.0943, 0.25], ["Zr", "4c", 0, 0.4041, 0.25], ["Cu", "4c", 0, 0.7499, 0.25]], "relaxed_in": "r²SCAN", "before_relaxation": {"source": "a calculated one from the Alexandria database", "space_group": "Cmcm", "cell": {"a": 4.511, "b": 11.268, "c": 4.529}, "sites": [["Hf", "4c", 0, 0.094, 0.25], ["Zr", "4c", 0, 0.4052, 0.25], ["Cu", "4c", 0, 0.7497, 0.25]]}}, "notes_on_the_results": {"notes": ["The crystal lies 6 meV per atom above another structure of this formula, one from OQMD in space group I4mm. That structure has a formation energy of −0.143 eV per atom and 19.0 Å³ per atom, and is listed with 3 atoms in its primitive cell. On its own mesh of k-points, that structure's gap is zero in r²SCAN.", "No lower state came from starting with parallel or opposed spins."]}, "run_times": {"relaxation_and_ground_state": ["The learned potential PET-MAD, first guess at the structure, which DFT may not use (6 atoms): 14 s on 4 vCPUs (AMD EPYC).", "r²SCAN single point, 9 runs: from 13 s (6 atoms, 288 k-points, light settings) to 57 s (12 atoms, 144 k-points, spin-polarised, light settings) on 4 vCPUs (Intel Xeon), summing to 4.4 min.", "r²SCAN single point, 2 runs (12 atoms, 144 k-points, spin-polarised, light settings): 18 to 27 s each on 16 vCPUs (Intel Xeon).", "r²SCAN relaxation (6 atoms, 320 k-points, 6 steps): 37 s on 4 vCPUs (Intel Xeon).", "r²SCAN single point with band energies (6 atoms, 420 k-points, bands at 354 k-points): 14 s on 16 vCPUs (Intel Xeon).", "r²SCAN single point with density of states (6 atoms, 192 k-points, 1,536-point k-mesh for the density of states): 25 s on 4 vCPUs (Intel Xeon).", "r²SCAN+SOC single point with density of states (6 atoms, 192 k-points, 1,536-point k-mesh for the density of states): 54 s on 16 vCPUs (Intel Xeon).", "Together these used 53 vCPU-minutes."]}}